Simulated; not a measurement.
{"formula": "Cu2ZnSiTe3S", "space_group": "Cm", "property": "band gap under pressure", "method": {"name": "r²SCAN, from cells of slightly less and more volume with the shape and atoms relaxed, at 0 K", "program": "dft", "known_error": "In our tests of r²SCAN on nine mostly stiff crystals without moments, the gap's dE/d ln V was on average 1.0 eV from the measured one and its dE/dP 7 meV per GPa, though a soft crystal's error per GPa can be many times that."}, "notes": ["The slopes leave out spin–orbit coupling, which can change them.", "The remaining notes are on the crystal's structure and ground state.", "r²SCAN puts Cu's and Ag's filled d levels too high, so such a compound's gap is typically 0.6 to 1.1 eV too narrow, and can close."], "values": {"gap_slope_with_pressure_meV_per_GPa": 26.1, "gap_slope_with_log_volume_eV": -1.63, "least_direct_gap_slope_with_log_volume_eV": -2.92, "hydrostatic_bulk_modulus_GPa": 62.2}, "structure": {"cell": {"a": 8.15, "b": 8.236, "c": 7.008, "beta": 124.71}, "sites": [["Cu", "4b", 0, 0.2234, 0], ["Zn", "2a", 0.4683, 0, 0.4627], ["Si", "2a", 0.0046, 0, 0.4626], ["Te", "2a", 0.6222, 0, 0.2084], ["Te", "4b", 0.12, 0.2422, 0.7334], ["S", "2a", 0.1074, 0, 0.2331]], "relaxed_in": "r²SCAN", "starting_structure": "a calculated one from the Open Quantum Materials Database"}, "ground_state": {"method": "r²SCAN", "program": "dft", "energy_above_hull_meV_per_atom": 48, "band_gap_eV": 0.56, "band_gap_with_spin_orbit_eV": 0.5, "magnetic_order": "none"}, "notes_on_the_results": {"notes": ["With 2% less and more volume (steps of 0.02 in ln V), and the shape and atoms relaxed, the pressure changes by +1.31 and −1.18 GPa, which is a bulk modulus of 62.2 GPa. Each 1% of volume changes a by 0.36%, b by 0.32% and c by 0.32%, and the angles too.", "The r²SCAN gap changes by +34 meV when squeezed and by −31 meV when stretched, so dE/d ln V is −1.63 eV and dE/dP is 26.1 meV per GPa.", "The least direct gap changes by +54 meV when squeezed and by −62 meV when stretched, so its dE/d ln V is −2.92 eV and its dE/dP is 46.9 meV per GPa."]}, "run_times": {"this_property": ["r²SCAN relaxation in a fixed cell, 7 runs (8 atoms, 200 k-points): from 18 s (3 steps) to 34 s (5 steps) on 16 vCPUs (AMD EPYC), summing to 3.0 min.", "r²SCAN single point with band energies, 3 runs (8 atoms, 128 k-points, bands at 59 k-points): 24 to 29 s each on 4 vCPUs (AMD EPYC), summing to 78 s.", "Together these used 53 vCPU-minutes."]}}